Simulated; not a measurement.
{"formula": "Hf5MnSb2", "space_group": "I4/mcm", "property": "Bader charges", "method": {"name": "r²SCAN, with Bader's analysis of the density", "program": "our DFT code", "known_error": "In our tests on over 100 crystals, our DFT code's and VASP's mean charges of an element differed by 0.01 e in the median, and by about 0.3 e at most, in perchlorates, where our DFT code's match a calculation with all the electrons."}, "notes": ["Sites are numbered by element in the order of the structure's list, and are given only where an element's atoms differ by 0.05 e or more.", "A Bader charge is not an oxidation state: in a salt it's usually smaller, and in an alloy it also counts how the atoms share the space.", "Our own script averages the atoms' charges, and gives any maximum of the density on a bond between two like atoms of a non-metal or metalloid to those atoms.", "Electrons between the atoms, as in an electride, count as an atom's unless the density has a maximum there.", "The values leave out spin–orbit coupling.", "The remaining notes are on the crystal's structure and ground state.", "r²SCAN can give a metal moments that are too large, or that the real one lacks, and can choose the wrong order."], "caution": "The crystal's structure or ground state is in some doubt; see the notes after the results.", "structure": {"cell": {"a": 10.957, "c": 5.512}, "sites": [["Hf", "4b", 0, 0.5, 0.25], ["Hf", "16k", 0.0733, 0.2054, 0], ["Mn", "4a", 0, 0, 0.25], ["Sb", "8h", 0.1634, 0.6634, 0]], "relaxed_in": "r²SCAN", "starting_structure": "a calculated one from the Materials Project"}, "values": {"mean_charges_e": {"Hf": 1.0, "Mn": -1.58, "Sb": -1.7}, "charges_of_unlike_sites_e": {"Hf1": 0.75, "Hf2": 1.06}, "mean_basin_volumes_Å3": {"Hf": 17.4, "Mn": 19.6, "Sb": 29.5}}, "ground_state": {"method": "r²SCAN", "program": "our DFT code", "energy_above_hull_meV_per_atom": 5, "magnetic_order": "ferromagnetic", "kind_of_order_is_decided_in_this_method": false}, "notes_on_the_results": {"notes": ["The remaining notes are on the crystal's structure and ground state.", "The magnetic order is undecided, since the lowest states are too close to rank with confidence."]}, "run_times": {"this_property": ["Our DFT code, r²SCAN single point with Bader charges (16 atoms, 320 k-points, spin-polarised): 67 s on 16 vCPUs (AMD EPYC)."]}}